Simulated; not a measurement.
{"formula": "C4H5N5O4", "space_group": "Pc", "property": "orbital make-up of the electronic states", "method": {"name": "r²SCAN+rVV10, with Löwdin's projections of the states", "program": "our DFT code", "known_error": "In our tests on 61 crystals, our DFT code and VASP agreed within 0.05 eV on a centre and 1 point on a share nine times in ten, but another choice of orbitals often changes a share by 10 to 60% of itself, and typically moves a centre by 0.1 eV, or by 0.3 for an early metal's d and 0.7 for a metal's p."}, "notes": ["Our DFT code projects the states on free atoms' orbitals, made orthogonal by Löwdin's method, and our own script averages over energy, so counts and shares are approximate.", "A shell's centre is the mean energy of the middle 80% of its filled states, over all its element's atoms, and its marks are the means around their 10% and 90% points. Its count includes its share of the bonds, so a formally empty shell has one too.", "Energies are from the valence-band top, and states are counted down to −12 eV. A shell may have gaps between its marks, so its centre is a mean and needn't be a level. Weight in a distant band can pull a mark far out, and the centre too.", "The shares of the highest filled and the lowest empty state are means over any states that are degenerate with them. Those within 0.3 eV can differ, since a flatter band nearby can outweigh that state.", "The rest of the states lies in shells that aren't named, such as most elements' outer s, or in no orbital, as between the atoms."], "caution": "Some of these results are doubtful; see the notes after them.", "structure": {"cell": {"a": 4.116, "b": 11.707, "c": 7.073, "beta": 98.53}, "sites": [["C", "2a", 0, 0.1459, 0], ["C", "2a", 0.1065, 0.261, 0.0238], ["C", "2a", 0.4615, 0.2713, 0.3412], ["C", "2a", 0.8945, 0.315, 0.8706], ["H", "2a", 0.2765, 0.224, 0.4043], ["H", "2a", 0.3554, 0.3966, 0.1278], ["H", "2a", 0.532, 0.3463, 0.4277], ["H", "2a", 0.674, 0.216, 0.3399], ["H", "2a", 0.6192, 0.0724, 0.7934], ["O", "2a", -0.0104, 0.046, 0.5217], ["O", "2a", 0.1058, 0.4926, 0.9101], ["O", "2a", 0.3979, 0.0478, 0.1866], ["O", "2a", 0.6714, 0.4668, 0.6972], ["N", "2a", 0.1333, 0.044, 0.0743], ["N", "2a", 0.3287, 0.3118, 0.1507], ["N", "2a", 0.6815, 0.243, 0.7729], ["N", "2a", 0.7444, 0.1433, 0.8519], ["N", "2a", 0.8885, 0.4317, 0.8221]], "relaxed_in": "r²SCAN+rVV10", "starting_structure": "a measured one from the Crystallography Open Database"}, "values": {"filled_shells": {"C 2p": {"electrons_per_atom": 2.4, "centre_eV": -5.4, "lower_mark_eV": -9.4, "upper_mark_eV": -1.6}, "H 1s": {"electrons_per_atom": 0.6, "centre_eV": -5.88, "lower_mark_eV": -10.0, "upper_mark_eV": -2.8}, "O 2p": {"electrons_per_atom": 4.4, "centre_eV": -3.89, "lower_mark_eV": -8.8, "upper_mark_eV": -1.7}, "N 2p": {"electrons_per_atom": 2.7, "centre_eV": -6.53, "lower_mark_eV": -9.7, "upper_mark_eV": -1.6}}, "shares_within_0.3_eV_of_the_valence_band_top_percent": {"N 2p": 48, "C 2p": 28, "O 2p": 18, "H 1s": 4, "the rest": 2}, "shares_within_0.3_eV_of_the_conduction_band_bottom_percent": {"N 2p": 55, "O 2p": 38, "C 2p": 4, "H 1s": 1, "the rest": 3}, "shares_of_the_highest_filled_state_percent": {"N 2p": 48, "C 2p": 29, "O 2p": 17, "H 1s": 4, "the rest": 2}, "shares_of_the_lowest_empty_state_percent": {"N 2p": 54, "O 2p": 38, "C 2p": 4, "H 1s": 1, "the rest": 3}}, "ground_state": {"method": "r²SCAN+rVV10", "program": "our DFT code", "energy_above_hull_meV_per_atom": 564, "magnetic_order": "none"}, "notes_on_the_results": {"notes": ["What a shell has below the lowest energy that is counted, as in the 2s bands of N, O and F, is left out, so its count can be short. That limit may run through a band here, so the marks and centres of H 1s may depend on it.", "The remaining notes are on the crystal's structure and ground state.", "Its volume ends 5% smaller than in the measured structure from which it began. The calculation leaves out thermal and zero-point expansion.", "In our tests on crystals of molecules, so narrow a gap in r²SCAN+rVV10 was typically 25 to 40% narrower than HSE06's, which may itself be too narrow."]}, "run_times": {"this_property": ["Our DFT code, r²SCAN+rVV10 single point with density of states (36 atoms, 72 k-points, 560-point k-mesh for the density of states): 1.9 min on 16 vCPUs (AMD EPYC)."]}}